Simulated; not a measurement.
{"formula": "Pd6PtCu", "space_group": "P4/mmm", "property": "Bader charges", "method": {"name": "r²SCAN, with Bader's analysis of the density", "program": "our DFT code", "known_error": "In our tests on over 100 crystals, our DFT code's and VASP's mean charges of an element differed by 0.01 e in the median, and by about 0.3 e at most, in perchlorates, where our DFT code's match a calculation with all the electrons."}, "notes": ["Sites are numbered by element in the order of the structure's list, and are given only where an element's atoms differ by 0.05 e or more.", "A Bader charge is not an oxidation state: in a salt it's usually smaller, and in an alloy it also counts how the atoms share the space.", "Our own script averages the atoms' charges, and gives any maximum of the density on a bond between two like atoms of a non-metal or metalloid to those atoms.", "Electrons between the atoms, as in an electride, count as an atom's unless the density has a maximum there.", "The values leave out spin–orbit coupling.", "The remaining notes are on the crystal's structure and ground state.", "The magnetic orders were compared without spin–orbit coupling, which is strong on Pt, and can change which is lowest."], "caution": "The crystal's structure or ground state is in some doubt; see the notes after the results.", "values": {"mean_charges_e": {"Pd": -0.01, "Pt": -0.2, "Cu": 0.29}, "charges_of_unlike_sites_e": {"Pd1": 0.05, "Pd2": -0.07, "Pd3": -0.02}, "mean_basin_volumes_Å3": {"Pd": 14.8, "Pt": 16.8, "Cu": 11.2}}, "structure": {"cell": {"a": 3.878, "c": 7.763}, "sites": [["Pd", "1a", 0, 0, 0], ["Pd", "1b", 0, 0, 0.5], ["Pd", "4i", 0, 0.5, 0.2563], ["Pt", "1c", 0.5, 0.5, 0], ["Cu", "1d", 0.5, 0.5, 0.5]], "relaxed_in": "r²SCAN", "starting_structure": "a calculated one from the Alexandria database"}, "ground_state": {"method": "r²SCAN", "program": "our DFT code", "energy_above_hull_meV_per_atom": 17, "magnetic_order": "ferromagnetic"}, "notes_on_the_results": {"notes": ["The remaining notes are on the crystal's structure and ground state.", "The crystal lies 17 meV per atom above another structure of this formula, one from OQMD in space group Fm-3m.", "DFT often gives a metal weak moments that the real one lacks, so this one's may not be real.", "Spin–orbit coupling takes the ground state's largest spin moment from 0.35 to 0.24 μB."]}, "run_times": {"this_property": ["Our DFT code, r²SCAN single point with Bader charges (8 atoms, 810 k-points, spin-polarised): 71 s on 4 vCPUs (AMD EPYC)."]}}